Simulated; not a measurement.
{"formula": "Se", "space_group": "P3_221", "property": "the electronic and static permittivities, Born charges and optical vibrations at Γ", "method": {"name": "the dielectric response, starting from the crystal as relaxed in r²SCAN", "program": "our DFT code", "run_in": "r²SCAN", "as_run": ["Our DFT code calculated the response to a field and the vibrations at Γ by perturbation theory in r²SCAN, for the relaxed crystal. The k-mesh may be coarse for the vibrations. It wasn't refined further, since a small error in their forces would change the static permittivity by under 4%."], "by_quantity": ["birefringence: r²SCAN, of the electrons alone, at long wavelengths; in size", "refractive index: r²SCAN, of the electrons alone, at long wavelengths"], "in_general": "Perturbation theory gives the electronic permittivity and, except in most magnets, the Born charges. Where it can't take the ground state's functional, another stands in. Harmonic vibrations give the ions' part. Against measurements, r²SCAN's electronic permittivity was typically 5% off (HSE06's 2%), at worst 31% high or 66% low, and the top frequency 3%. Across 120 crystals, r²SCAN's static permittivity was typically 4% off below 20, and 21% above. Our DFT code gives the electrons' response and force constants. A repeat uses VASP. Our own scripts take slopes where runs give only forces or Berry phases, impose symmetry and sum rules, find the modes, and apply Gonze and Lee's formulas."}, "notes": ["Our DFT code calculated the response to a field and the vibrations at Γ by perturbation theory in r²SCAN, for the relaxed crystal. The k-mesh may be coarse for the vibrations. It wasn't refined further, since a small error in their forces would change the static permittivity by under 4%."], "structure": {"cell": {"a": 4.507, "c": 4.991}, "sites": [["Se", "3a", 0.217, 0, "2/3"]], "relaxed_in": "r²SCAN", "starting_structure": "a measured one from the Crystallography Open Database"}, "values": {"electronic_permittivity": 8.18, "static_permittivity": 8.7, "refractive_index": 2.86, "birefringence": 0.769, "lowest_optical_vibration_at_Γ_in_cm⁻¹": 92, "highest_vibration_at_Γ_without_the_longitudinal_shift_in_cm⁻¹": 246, "highest_vibration_at_Γ_with_the_longitudinal_shift_in_cm⁻¹": 246}, "notes_on_the_results": {"notes": ["Electronic permittivity ε∞, with the ions held: 6.66 in the plane of a and b and 11.22 along c, with a mean of 8.18. Well below the gap and above the vibrations, the mean gives a refractive index of 2.860, and the birefringence is 0.769, with the higher index for a field along c.", "Born charges in e, as means over directions: Se 0.00 (principal values −0.81, +0.27 and +0.55).", "Static permittivity, with the ions free and the cell held: 7.07 in the plane of a and b and 12.1 along c, with a mean of 8.74. Of the 0.56 that the ions add to the mean, 0.29 comes from the vibration at 92 cm⁻¹ (kinetic energy 100% Se) and 0.27 from that at 137 cm⁻¹ (100% Se). The polar vibrations' mean frequency, weighted by what each adds and taken over inverse squares, is 107 cm⁻¹.", "Optical vibrations at Γ, without the longitudinal shift, in cm⁻¹: 92*, 137* (×2), 228* (×2), 246. Those marked * are infrared-active. With the field that a long polar wave brings, the polar vibrations reach 228 cm⁻¹ at most, so the highest frequency is still the 246 of one that isn't polar."]}, "run_times": {"this_calculation": ["Our DFT code, r²SCAN DFPT Γ-point phonons, permittivity and Born charges with their ground state (3 atoms, 180 k-points, 2,048-point k-mesh for the field's response in a reduced basis): 7.0 min on 4 vCPUs (Intel Xeon)."]}}